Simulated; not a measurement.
{"formula": "Na3U2HfN6", "space_group": "C2/m", "property": "electric field gradients and quadrupole couplings", "method": {"name": "r²SCAN", "program": "dft", "known_error": "In our tests on 74 crystals, none a known magnet or with a U, 83 quadrupole couplings lay typically 10% from the measured ones, but small ones can be far off, and in four salts with nearly degenerate d orbitals Fe's Mössbauer splittings were mostly 1.6 to 3 times too large."}, "notes": ["The gradients are for atoms at rest. Vzz is the tensor's principal value of largest size. A coupling is the size of eQVzz/h, for the isotope's tabulated quadrupole moment Q (Stone, IAEA, INDC(NDS)-0833, 2021). A site's number counts its element's sites in the structure's order.", "Spin–orbit coupling is left out, which can move the gradients at and beside U and Hf. In our tests it moved some heavy elements' by next to nothing, and Bi's in Bi₂Se₃ by over half.", "The gradients are those of the magnetic state, whose order, uneven filling of the orbitals or slight distortion can give a site a gradient or an asymmetry that the structure's symmetry forbids. Where it makes a site's atoms differ, the largest is given. An NQR line leaves out the hyperfine field of that order, which would split it.", "The remaining notes are on the crystal's structure and ground state.", "A partly filled 5f shell has several states in r²SCAN, and a calculation can end in one that is up to 0.1 eV per atom above the lowest, with another gap and another ranking of the magnetic orders. In our tests, r²SCAN's volumes for metals with moments on uranium ran from 4% too small to 7% too large. In our tests against measurement, r²SCAN bound U₂N₃ too strongly, by 0.12 to 0.15 eV per atom, though it had UN's formation energy right.", "The ground state's two gaps alone don't show whether spin–orbit coupling has inverted the bands.", "r²SCAN can give a metal moments that are too large, or that the real one lacks, and can choose the wrong order."], "caution": "Some of these results are doubtful; see the notes after them.", "structure": {"cell": {"a": 5.885, "b": 10.196, "c": 5.972, "beta": 109.14}, "sites": [["Na", "2a", 0, 0, 0], ["Na", "4g", 0, 0.3366, 0], ["U", "4h", 0, 0.1667, 0.5], ["Hf", "2d", 0, 0.5, 0.5], ["N", "4i", 0.2281, 0, 0.6874], ["N", "8j", 0.2295, 0.3328, 0.6868]], "relaxed_in": "r²SCAN", "starting_structure": "a calculated one from the Alexandria database"}, "values": {"sites": {"Na1": {"Vzz_1e21_V_per_m2": -0.74, "asymmetry": 0.07, "Vzz_axis": "at 46° to its shortest bond (to N)", "isotope": "23Na", "quadrupole_coupling_size_MHz": 1.86, "highest_NQR_line_MHz": 0.929}, "Na2": {"Vzz_1e21_V_per_m2": -0.74, "asymmetry": 0.01, "Vzz_axis": "at 47° to its shortest bond (to N)", "isotope": "23Na", "quadrupole_coupling_size_MHz": 1.86, "highest_NQR_line_MHz": 0.931}, "U": {"Vzz_1e21_V_per_m2": null}, "Hf": {"Vzz_1e21_V_per_m2": 23.4, "asymmetry": 0.0, "isotope": "177Hf", "quadrupole_coupling_size_MHz": 1910, "highest_NQR_line_MHz": 409}, "N1": {"Vzz_1e21_V_per_m2": 1.33, "asymmetry": 0.52, "isotope": "14N", "quadrupole_coupling_size_MHz": 0.655, "highest_NQR_line_MHz": 0.576}, "N2": {"Vzz_1e21_V_per_m2": 1.35, "asymmetry": 0.52, "isotope": "14N", "quadrupole_coupling_size_MHz": 0.666, "highest_NQR_line_MHz": 0.587}}}, "ground_state": {"method": "r²SCAN", "program": "dft", "energy_above_hull_meV_per_atom": 0, "magnetic_order": "antiferromagnetic", "kind_of_order_is_decided_in_this_method": false}, "notes_on_the_results": {"notes": ["In 10²¹ V/m², Vzz comes out as +74.7 (asymmetry 0.00) at U. That isn't given as a value, since the f shell may be partly filled, and this calculation can't be relied on for which of its orbitals are filled.", "At Hf, N1 and N2, a coarser mesh of k-points may change the gradient by up to a quarter, or by 0.04 × 10²¹ V/m² where it is small.", "The remaining notes are on the crystal's structure and ground state.", "The ground state's moments on uranium are the spins alone, without the orbital moments that spin–orbit coupling brings. The real moments on uranium, and their order, may be quite different, and in many such metals they vanish.", "The magnetic order is undecided, since the lowest states are too close to rank with confidence.", "The ground state's Fermi level lies about 0.3 eV above a gap of about 1.0 eV, with 2 electrons between them for every 24 atoms. DFT can miss strong correlation in the 5f bands of uranium, so the real states at the Fermi level may be quite different."]}, "run_times": {"this_property": ["r²SCAN single point with electric field gradients, 2 runs (24 atoms, spin-polarised): 3.6 min (300 k-points) and 6.1 min (600 k-points) on 16 vCPUs (Intel Xeon)."]}}